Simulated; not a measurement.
{"formula": "InZr2Te4", "space_group": "P2/m", "property": "barrier to an atom's migration", "of": {"atom": "Te", "mechanism": "vacancy", "path": "the easiest"}, "method": {"name": "r²SCAN+rVV10 in a supercell, on paths from nudged elastic bands in the learned potential PET-MAD", "program": "The DFT code, with UPET 0.3.1 and ASE 3.30 for the paths", "known_error": ""}, "notes": ["The barrier is the least energy, above the lowest form of one isolated vacancy, at which the hops that were found join into an endless path. The energy to make the vacancy, its binding to other defects, and zero-point motion are left out.", "The supercell has 56 atoms and repeats every 13.4 Å, with the crystal's lattice held. The vacancy is neutral, since the crystal is a metal.", "The potential's own figures and the size corrections come from structures that the learned potential PET-MAD relaxed and DFT didn't. The potential was trained on r²SCAN.", "Each energy has its own size correction, for the strain between the defect and its periodic copies, which the potential finds in a cell of 224 atoms.", "An element's sites are numbered in the order in which the structure lists them.", "The search follows a limited number of forms and hops, and can miss a lower path.", "Fixed settings of the search for hops, unless a run says otherwise: BFGS relaxes the defect's forms to 0.015 eV/Å or for 150 steps, whichever comes first. Each hop is first relaxed halfway along, in up to 5 of the roomiest ways past the atoms in between. Only hops that may bear on a barrier, and a few more, get a band, by one of those ways. Another way gets one only if its middle lies below that band's top, so a lower way can be missed. A band starts with 5 to 9 images between its ends, and has springs of 1 eV/Å² and the improved tangent. FIRE moves it to 0.3 eV/Å or for 25 steps, and then, with its top image climbing and looser limits for the others, to 0.04 eV/Å or for 80 steps. A band that passes a resting place is split there. A top image that hasn't settled is then moved on its own, by BFGS. A hop is given up if its ends relax to other places, if over 0.12 eV/Å is left on its top image, or if an atom jumps over 2.2 Å between images. In a larger cell BFGS relaxes each form and saddle to 0.01 eV/Å or for 110 steps, with a saddle kept from moving along its unstable mode, or along its band if none is found. It counts as lost there if its fastest atom's distance to one of its 4 nearest neighbours changes by over 0.3 Å. Any band still running 120 minutes into the search is stopped, and so is any relaxation at 180 minutes.", "Fixed settings of the denser bands in PET-MAD: up to 12 hops that still have no saddle, and may decide the easiest path or the barrier that was asked for, get such bands from two starts, and keep the lower. Those have 7 to 35 images between their ends, whatever number the run has set, and springs of 5 eV/Å². FIRE moves them whole for up to 250 steps, and only then do their top images climb, by BFGS. They are given up 220 minutes into the search, and in this potential the search's other two limits on time are 180 minutes longer than usual.", "Fixed settings of DFT's correction of a hop: it takes up to 10 quasi-Newton steps, which start from the potential's force constants and move no atom over 0.2 Å. They end once the next is predicted to change the energy by under 0.02 eV, or 0.06 after the last that is allowed, and that change is added. A saddle whose first forces reach 0.15 eV/Å (rms) is also tested by a step off it, if any step is left.", "The values leave out spin–orbit coupling."], "caution": "Some of these results are doubtful; see the notes after them.", "structure": {"cell": {"a": 6.902, "b": 3.989, "c": 8.402, "beta": 90.92}, "sites": [["In", "1a", 0, 0, 0], ["Zr", "1c", 0, 0, 0.5], ["Zr", "1h", 0.5, 0.5, 0.5], ["Te", "2m", 0.3311, 0, 0.2873], ["Te", "2n", 0.1718, 0.5, 0.7136]], "relaxed_in": "r²SCAN+rVV10", "starting_structure": "a calculated one from the Alexandria database"}, "values": {"barrier_eV": 1.09, "path_crosses_the_crystal": "along b", "hops_calculated_in_DFT": [{"between": "Te1 and Te1", "length_Å": 3.99, "direction": "along b", "saddle_above_the_lowest_form_eV": 1.09}, {"between": "Te1 and Te2", "length_Å": 3.97, "direction": "along ⟨110⟩", "saddle_above_the_lowest_form_eV": 1.25}, {"between": "Te1 and Te2", "length_Å": 4.0, "direction": "along ⟨110⟩", "saddle_above_the_lowest_form_eV": 1.3}], "energy_above_the_lowest_form_eV": {"Te1": 0.0, "Te2": 0.24}, "neighbours_of_the_moving_atom": {"at_the_limiting_saddle": "2 Zr at 2.80 to 2.95 Å and 1 In at 3.32 Å", "nearest_other_atom_there": "Te at 3.54 Å", "nearest_Zr_there_had_they_not_moved": "2.32 to 2.89 Å", "nearest_Zr_when_it_is_on_its_lattice_site": "3 at 2.91 Å"}, "size_correction_in_the_barrier_eV": 0.05, "by_the_learned_potential_alone": {"barrier_eV": 0.95, "energies_along_the_limiting_hop_without_size_correction_eV": [0.0, 0.06, 0.56, 0.9, 0.75, 0.9, 0.41, 0.04, 0.0], "limiting_hop_bows_by_Å": 0.6}}, "ground_state": {"method": "r²SCAN+rVV10", "program": "dft", "energy_above_hull_meV_per_atom": 50, "magnetic_order": "none"}, "notes_on_the_results": {"notes": ["As the potential relaxes it, without DFT, the vacancy is lowest at Te1. It is 0.13 eV higher at Te2.", "In the potential, and before any correction for the cell's size, the limiting hop has a resting place on the way, 0.15 eV below the saddle.", "On the potential's vacancy and saddle, r²SCAN+rVV10 found forces of 0.11 eV/Å (rms). Relaxing them in r²SCAN+rVV10 moved atoms by up to 0.18 Å. That took 2 steps for the vacancy and 2 steps for the saddle.", "Of 14 candidate hops, the potential has a finished band for 10. With no correction for the cell's size, it has the limiting hop's top at 0.90 eV. The lowest hops that this calculation left to the potential are one from Te2 to Te2, of 3.99 Å along b, with its top at 1.30 eV; one from Te1 to Te2, of 4.26 Å, at 1.40 eV; one from Te2 to Te2, of 4.27 Å in the ac plane, at 1.49 eV. Those with no finished band include one from Te2 to Te2, of 5.84 Å, whose roughly relaxed middle lies at 3.36 eV.", "By the potential alone, on structures that it relaxed and with its size corrections, joining hops into one network in the ab plane takes 0.21 eV more than its own easiest path.", "Joining hops into one network in all three directions takes 2.77 eV, by a calculation that rests partly on structures which only the potential relaxed.", "To the potential this lattice is squeezed, with a mean pressure of 0.7 GPa, which can shift its own values.", "In the supercell the potential has 0.90 eV for the saddle that limits its own easiest path, and on the same structures, with no atom moved, a second potential, PET-OMat, has 0.98 eV."]}, "run_times": {"this_property": ["The learned potential PET-MAD, relaxations and nudged elastic bands for a vacancy's hops, then single points of the smaller cell in PET-OMat (55 atoms, at least 10 paths, minima and saddles relaxed again with 223 atoms): 6.7 min on 16 vCPUs (Intel Xeon).", "The learned potential PET-MAD, finite-difference Hessian to precondition DFT's steps, 5 runs (55 atoms): 28 to 48 s each on 4 vCPUs, summing to 3.1 min.", "r²SCAN+rVV10 single point, 15 runs (55 atoms, 3×3×3 k-mesh): 37 s to 1.8 min each on 16 vCPUs, summing to 16 min.", "Together these used 6.2 vCPU-hours."]}}